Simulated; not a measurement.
{"subject": "A step of wet etching: the Si–Si bond of Si(OH)F–Si on an edge of a ten-atom cage cut from silicon and capped with H, as on a (100) face, attacked in water by F⁻, with 3 further water molecules", "context": "The cluster is a free molecule that stands for one site of silicon, with no lattice to hold it. The etchant is met in ammonium fluoride and buffered HF. Clusters and etchants are crossed systematically, so this needn't be a workable etch, and one step's rate isn't a film's etch rate.", "cluster_smiles": "O[Si:1]1(F)[SiH]2[SiH2][SiH]3[SiH2][SiH]([SiH2]2)[SiH2][SiH:2]1[SiH2]3", "etchant_smiles": "[F-:3]", "numbered_atoms": "1 is the centre, 2 leaves it, and 3 or an atom like it attacks. Protons on N, O, S and halogens are free to move, so the names are of the starting forms.", "total_charge": -1, "method": {"search": "A learned potential (OrbMol-v2), with a correction for the solvent that we fitted to DFT, searched at random for the complexes, intermediates and saddles, with protons passing directly or by way of the other molecules. It kept only paths on which the named etchant breaks the named bond, though a water may bind the centre too, and which leave the cluster's other bonds whole. So an attack by another of the molecules, on another bond or on a capping group may be faster. Most of that search ran on a quicker network that we taught to copy the potential, which then refined the lowest. All structures are closed shells, so no path by way of radicals, or of the solid's own electrons and holes, was searched.", "structures_and_vibrations": "B3LYP-D4 in PySCF, in a C-PCM continuum of water with SMD's radii (but at least 2 Å for metals), then converged the lowest candidates, followed each saddle downhill to both its ends by relaxations in short steps, and gave the vibrations, by differences of its forces. Its basis is def2-SVP on H to F, and def2-TZVP on heavier atoms without the main groups' f functions, with diffuse functions on N, chalcogens and halogens. Every structure, vibration and energy here is from DFT or beyond. ", "energies": "Final energies are single points by PySCF, in the def2-TZVPD basis with density fitting, in SMD's continuum of water at 25 °C, with SMD18's radii for Br and I and at least 2 Å for each metal. Elements past Kr have def2's scalar-relativistic core potentials, and there is no other relativity, no spin–orbit coupling and no counterpoise correction. The second continuum is C-PCM, with 1.2 times the van der Waals radii (1.32 Å for H, and at least 2.4 Å for metals) and no surface tensions. The values in a vacuum are on the same structures. There most ions with two or more negative charges don't bind their last electrons, which only the basis holds in. CCSD(T) is a composite estimate of its basis limit in a vacuum, with ωB97M-V's solvation energy added: Hartree–Fock in quadruple zeta, MP2's correlation extrapolated from triple and quadruple zeta (both by PySCF), and Psi4's DLPNO-CCSD(T) less its local MP2 in triple zeta, with its normal cut-offs, but for a tight one on pairs and looser ones on triples. The bases are jun-cc-pV(n+d)Z for H, B to F and Al to Cl, cc-pwCVnZ for the d block, and aug-cc-pwCVnZ less its highest diffuse shell for the heavier p block, with core potentials from Cu on. The d block's outer cores and the heavier p block's d shells are correlated, and other cores are frozen. On 14 small reactions of ours, the local approximation was 0.014 eV (0.6% of their mean size) from canonical CCSD(T) on average, and at most 0.04 eV (3%), and bound every complex a little too weakly.", "charges_and_bond_orders": "Charges, Wiberg's bond orders (both in intrinsic atomic orbitals) and frontier levels are ωB97M-V's in SMD. Atoms are numbered by their lines in that point's own structure, and angles are in degrees.", "free_energies": "A free energy adds to each method's energy the zero-point and thermal terms of a rigid rotor and harmonic oscillator, with Grimme's free-rotor entropy for soft modes, at 1 mol/L. Each state is the lowest arrangement that was found for it, with no symmetry number or entropy of conformers, so values are for one bond. Changes of conformer and of hydrogen bonds, the moves of protons away from an intermediate's centre or within the reactants' and products' complexes, and a metal's uptake of water are all taken to be fast.", "barriers_and_rates": "The barrier is the largest rise in free energy along the path, from the separate reactants, their complex, or any intermediate that is reached before that rise's top. B3LYP-D4, with estimated thermal terms, judges which minima off the path are so reached. But where such a minimum seemed deep enough to raise the barrier, and its way in lay within about 30 kJ/mol of that top, ωB97M-V at 25 °C settles it for all methods. Every method's barrier is along the path that is lowest by ωB97M-V, which needn't be its own lowest. Rates are Eyring's, with no tunnelling or recrossing. The continuum is that of pure water at 25 °C at every temperature, which is a rough stand-in for a hot or concentrated bath, and its own entropy is counted in the energy. Bringing molecules together costs a gas's entropy here, so a barrier from the separate reactants probably grows too fast with temperature, by roughly 15 kJ/mol in 100 K, and these rates give no reliable activation energy."}, "known_errors": "These calculations missed their check against measurements, in every method. On 31 measured rates of molecules in water, ωB97M-V's barriers are 13 kJ/mol (17%) off on average, which is over a hundredfold in rate. It orders 49 of 53 clearly different pairs of molecules' rates rightly, but its differences are about as far off as the measured ones are large. Against 19 etch rates of Si, Ge and their compounds, each taken as one site's barrier, it's 27 kJ/mol (30%) off, and orders only 16 of 21 clear pairs rightly, so it doesn't predict selectivities. Its 22 activation energies are 30 kJ/mol (51%) too low on average. No molecule tested an oxidation, fluoride's attack on Si, or any bond of Si or Ge but Si–O, and nothing tested HfO₂, ZrO₂, a low-k film or any III–V compound but AlN. For Si–Si and Si–H bonds, ωB97M-V's barriers are 4 kJ/mol (5%) off on average against five etch rates of silicon, in baths with no oxidant. In our own tests, three new searches in place of the one, with an earlier and less thorough way of following them up, moved 102 barriers by 4 kJ/mol (6%) on average, 13 of them by over 10, and by at most 26. Converging and vibrating the structures again in a triple-zeta basis on every atom moved 21 smaller cases' barriers by 1.2 kJ/mol (1.4%) on average, and by at most 4. The forces leave out the grid's response. Adding it, on a finer grid, moved 34 structures' free energies by 0.3 kJ/mol on average (0.4% of a typical barrier), and by at most 3.", "separate_reactants": {"about": "The zero of every level is the cluster alone at 1 mol/L, and the etchant together with its waters at 1 mol/L, each in the continuum.", "cluster": {"centre": "Si2", "centre's_charge": 1.17, "centre's_neighbours": [{"atoms": "Si2–Si11", "group": "SiH(Si)(Si), which leaves", "length_ang": 2.345, "bond_order": 0.93, "charge": -0.03}, {"atoms": "Si2–O1", "group": "OH", "length_ang": 1.651, "bond_order": 0.8, "charge": -0.89, "hydrogen_bonds_accepted": 0, "angle_from_the_leaving_atom": 107}, {"atoms": "Si2–F3", "group": "F", "length_ang": 1.641, "bond_order": 0.6, "charge": -0.59, "hydrogen_bonds_accepted": 0, "angle_from_the_leaving_atom": 108}, {"atoms": "Si2–Si4", "group": "SiH(Si)(Si)", "length_ang": 2.351, "bond_order": 0.92, "charge": -0.05, "angle_from_the_leaving_atom": 113}], "highest_filled_eV": -9.118, "lowest_empty_eV": 0.292}, "etchant_with_its_waters": {"molecules": "F⁻ + 3 H₂O", "highest_filled_eV": -11.043, "imaginary_modes_counted_as_real_per_cm": ["44i"]}}, "mechanism": "associative: the centre takes a new group, and the bond breaks afterwards", "lowest_path_found": [{"point": "the reactants' complex", "molecules": "Si₁₀H₁₅OF + F⁻ + 3 H₂O", "free_energy_at_25_C_kJ_per_mol": {"ωB97M-V": 15.1, "PBE0-D3(BJ)": 12.4, "r²SCAN-D4": 8.8, "LC-ωPBE-D3(BJ)": 18.1, "ωB97M-V in C-PCM": 16.5}, "energy_without_thermal_terms_by_ωB97M-V_kJ_per_mol": -53.6, "centre": "Si2", "centre's_charge": 1.17, "centre's_neighbours": [{"atoms": "Si2–Si11", "group": "SiH(Si)(Si), which leaves", "length_ang": 2.356, "bond_order": 0.91, "charge": -0.06}, {"atoms": "Si2–O1", "group": "OH", "length_ang": 1.632, "bond_order": 0.84, "charge": -0.91, "hydrogen_bonds_accepted": 1, "angle_from_the_leaving_atom": 114}, {"atoms": "Si2–F3", "group": "F", "length_ang": 1.646, "bond_order": 0.59, "charge": -0.59, "hydrogen_bonds_accepted": 0, "angle_from_the_leaving_atom": 106}, {"atoms": "Si2–Si4", "group": "SiH(Si)(Si)", "length_ang": 2.35, "bond_order": 0.93, "charge": -0.03, "angle_from_the_leaving_atom": 112}]}, {"point": "saddle 1", "what": "Between the two ends of its descents, Si2–F13 forms.", "unstable_mode_per_cm": "89i", "that_mode_mostly_changes": ["Si2–F13"], "free_energy_at_25_C_kJ_per_mol": {"ωB97M-V": 12.1, "PBE0-D3(BJ)": 27.8, "r²SCAN-D4": 15.5, "LC-ωPBE-D3(BJ)": 21.5, "ωB97M-V in C-PCM": 21.7}, "energy_without_thermal_terms_by_ωB97M-V_kJ_per_mol": -57.5, "note": "By ωB97M-V, with the thermal terms, it lies under a neighbouring minimum, and so is no barrier from that side.", "centre": "Si2", "centre's_charge": 1.18, "centre's_neighbours": [{"atoms": "Si2–Si11", "group": "SiH(Si)(Si), which leaves", "length_ang": 2.35, "bond_order": 0.91, "charge": -0.02}, {"atoms": "Si2–O1", "group": "OH", "length_ang": 1.663, "bond_order": 0.76, "charge": -0.89, "hydrogen_bonds_accepted": 0, "angle_from_the_leaving_atom": 121}, {"atoms": "Si2–F3", "group": "F", "length_ang": 1.675, "bond_order": 0.54, "charge": -0.62, "hydrogen_bonds_accepted": 0, "angle_from_the_leaving_atom": 99}, {"atoms": "Si2–Si4", "group": "SiH(Si)(Si)", "length_ang": 2.349, "bond_order": 0.91, "charge": -0.03, "angle_from_the_leaving_atom": 113}, {"atoms": "Si2–F13", "group": "F", "length_ang": 2.361, "bond_order": 0.15, "charge": -0.65, "hydrogen_bonds_accepted": 3, "angle_from_the_leaving_atom": 84}]}, {"point": "intermediate 1", "what": "an adduct", "molecules": "Si₁₀H₁₅OF₂⁻ + 3 H₂O", "free_energy_at_25_C_kJ_per_mol": {"ωB97M-V": -0.3, "PBE0-D3(BJ)": 11.8, "r²SCAN-D4": 3.6, "LC-ωPBE-D3(BJ)": 10.7, "ωB97M-V in C-PCM": -2.5}, "energy_without_thermal_terms_by_ωB97M-V_kJ_per_mol": -75.4, "centre": "Si2", "centre's_charge": 1.23, "centre's_neighbours": [{"atoms": "Si2–Si11", "group": "SiH(Si)(Si), which leaves", "length_ang": 2.362, "bond_order": 0.88, "charge": -0.04}, {"atoms": "Si2–O1", "group": "OH", "length_ang": 1.701, "bond_order": 0.69, "charge": -0.86, "hydrogen_bonds_accepted": 1, "angle_from_the_leaving_atom": 123}, {"atoms": "Si2–F3", "group": "F", "length_ang": 1.821, "bond_order": 0.4, "charge": -0.64, "hydrogen_bonds_accepted": 1, "angle_from_the_leaving_atom": 90}, {"atoms": "Si2–Si4", "group": "SiH(Si)(Si)", "length_ang": 2.36, "bond_order": 0.89, "charge": -0.02, "angle_from_the_leaving_atom": 113}, {"atoms": "Si2–F13", "group": "F", "length_ang": 1.741, "bond_order": 0.45, "charge": -0.66, "hydrogen_bonds_accepted": 0, "angle_from_the_leaving_atom": 92}]}, {"point": "held point 1", "what": "No lower saddle was found for this part, in which Si2–Si11 breaks. In its place this is the structure relaxed with Si2–Si11 held apart, from which DFT falls to the bonded side when it's let go.", "force_left_on_that_bond_eV_per_ang": 0.14, "free_energy_at_25_C_kJ_per_mol": {"ωB97M-V": 14.7, "PBE0-D3(BJ)": 29.2, "r²SCAN-D4": 19.6, "LC-ωPBE-D3(BJ)": 51.4, "ωB97M-V in C-PCM": 7.9}, "energy_without_thermal_terms_by_ωB97M-V_kJ_per_mol": -58.8, "centre": "Si2", "centre's_charge": 1.63, "centre's_neighbours": [{"atoms": "Si2–Si11", "group": "SiH(Si)(Si), which leaves", "length_ang": 3.815, "bond_order": 0.06, "charge": -0.41}, {"atoms": "Si2–O1", "group": "OH", "length_ang": 1.62, "bond_order": 0.81, "charge": -0.9, "hydrogen_bonds_accepted": 1, "angle_from_the_leaving_atom": 82}, {"atoms": "Si2–F3", "group": "F", "length_ang": 1.631, "bond_order": 0.6, "charge": -0.59, "hydrogen_bonds_accepted": 0, "angle_from_the_leaving_atom": 173}, {"atoms": "Si2–Si4", "group": "SiH(Si)(Si)", "length_ang": 2.33, "bond_order": 0.92, "charge": -0.06, "angle_from_the_leaving_atom": 73}, {"atoms": "Si2–F13", "group": "F", "length_ang": 1.622, "bond_order": 0.61, "charge": -0.59, "hydrogen_bonds_accepted": 0, "angle_from_the_leaving_atom": 74}]}, {"point": "intermediate 2", "what": "an intermediate with the bond broken and a new group on the centre", "molecules": "Si₁₀H₁₅OF₂⁻ + 3 H₂O", "free_energy_at_25_C_kJ_per_mol": {"ωB97M-V": 12.3, "PBE0-D3(BJ)": 22.7, "r²SCAN-D4": 13.1, "LC-ωPBE-D3(BJ)": 47.5, "ωB97M-V in C-PCM": 6.3}, "energy_without_thermal_terms_by_ωB97M-V_kJ_per_mol": -61.5, "centre": "Si2", "centre's_charge": 1.65, "centre's_neighbours": [{"atoms": "Si2–Si11", "group": "SiH(Si)(Si), which leaves", "length_ang": 4.004, "bond_order": 0, "charge": -0.39}, {"atoms": "Si2–O1", "group": "OH", "length_ang": 1.616, "bond_order": 0.8, "charge": -0.91, "hydrogen_bonds_accepted": 1, "angle_from_the_leaving_atom": 70}, {"atoms": "Si2–F3", "group": "F", "length_ang": 1.62, "bond_order": 0.62, "charge": -0.58, "hydrogen_bonds_accepted": 0, "angle_from_the_leaving_atom": 74}, {"atoms": "Si2–Si4", "group": "SiH(Si)(Si)", "length_ang": 2.333, "bond_order": 0.91, "charge": -0.06, "angle_from_the_leaving_atom": 82}, {"atoms": "Si2–F13", "group": "F", "length_ang": 1.627, "bond_order": 0.61, "charge": -0.59, "hydrogen_bonds_accepted": 0, "angle_from_the_leaving_atom": 172}]}, {"point": "saddle 2", "what": "Between the two ends of its descents, H17 moves from O1 to Si11.", "unstable_mode_per_cm": "685i", "that_mode_mostly_changes": ["O1–H17", "Si11–H17"], "free_energy_at_25_C_kJ_per_mol": {"ωB97M-V": 20.1, "PBE0-D3(BJ)": 24.2, "r²SCAN-D4": 7.5, "LC-ωPBE-D3(BJ)": 44.5, "ωB97M-V in C-PCM": 14.4}, "energy_without_thermal_terms_by_ωB97M-V_kJ_per_mol": -37.8, "centre": "Si2", "centre's_charge": 1.65, "centre's_neighbours": [{"atoms": "Si2–Si11", "group": "SiH(Si)(Si), which leaves", "length_ang": 4.139, "bond_order": 0, "charge": -0.25}, {"atoms": "Si2–O1", "group": "OH", "length_ang": 1.604, "bond_order": 0.85, "charge": -0.94, "hydrogen_bonds_accepted": 2, "angle_from_the_leaving_atom": 39}, {"atoms": "Si2–F3", "group": "F", "length_ang": 1.625, "bond_order": 0.61, "charge": -0.59, "hydrogen_bonds_accepted": 0, "angle_from_the_leaving_atom": 106}, {"atoms": "Si2–Si4", "group": "SiH(Si)(Si)", "length_ang": 2.33, "bond_order": 0.9, "charge": -0.09, "angle_from_the_leaving_atom": 84}, {"atoms": "Si2–F13", "group": "F", "length_ang": 1.625, "bond_order": 0.62, "charge": -0.59, "hydrogen_bonds_accepted": 0, "angle_from_the_leaving_atom": 143}], "other_changing_bonds": [{"atoms": "O1–H17", "length_ang": 1.195, "bond_order": 0.43}, {"atoms": "Si11–H17", "length_ang": 1.883, "bond_order": 0.47}]}, {"point": "the products' complex", "molecules": "Si₁₀H₁₇O₂F₂⁻ + 2 H₂O", "free_energy_at_25_C_kJ_per_mol": {"ωB97M-V": -100.4, "PBE0-D3(BJ)": -64.8, "r²SCAN-D4": -89.7, "LC-ωPBE-D3(BJ)": -73.8, "ωB97M-V in C-PCM": -105.5}, "energy_without_thermal_terms_by_ωB97M-V_kJ_per_mol": -174.8, "centre": "Si2", "centre's_charge": 1.62, "centre's_neighbours": [{"atoms": "Si2–Si11", "group": "SiH₂(Si)(Si), which leaves", "length_ang": 4.648, "bond_order": 0, "charge": 0.23}, {"atoms": "Si2–O1", "group": "OH", "length_ang": 1.687, "bond_order": 0.69, "charge": -0.88, "hydrogen_bonds_accepted": 1}, {"atoms": "Si2–F3", "group": "F", "length_ang": 1.778, "bond_order": 0.42, "charge": -0.64, "hydrogen_bonds_accepted": 0}, {"atoms": "Si2–Si4", "group": "SiH(Si)(Si)", "length_ang": 2.34, "bond_order": 0.85, "charge": -0.05}, {"atoms": "Si2–F13", "group": "F", "length_ang": 1.707, "bond_order": 0.49, "charge": -0.65, "hydrogen_bonds_accepted": 0}, {"atoms": "Si2–O15", "group": "OH", "length_ang": 1.689, "bond_order": 0.68, "charge": -0.87, "hydrogen_bonds_accepted": 1}]}], "barrier": {"at_25_C_kJ_per_mol": {"ωB97M-V": 20.4, "PBE0-D3(BJ)": 29.2, "r²SCAN-D4": 19.6, "LC-ωPBE-D3(BJ)": 51.4, "ωB97M-V in C-PCM": 21.7}, "range_over_the_methods_kJ_per_mol": 31.8, "that_range_as_percent_of_ωB97M-V's_barrier": 156, "by_ωB97M-V_it_runs": "from intermediate 1 to saddle 2", "its_parts_by_ωB97M-V_kJ_per_mol": {"energy_in_a_vacuum": 24.5, "the_continuum": 13.1, "zero_point_energy": -15.9, "thermal_enthalpy": -0.3, "minus_T_times_entropy": -0.9}, "the_same_rise_by_the_structures'_B3LYP-D4_kJ_per_mol": 15.8}, "rates": [{"celsius": 25, "barrier_by_ωB97M-V_kJ_per_mol": 20.4, "log10_of_the_rate_per_second_with_1_mol_per_L_of_etchant": {"ωB97M-V": 9.2, "PBE0-D3(BJ)": 7.7, "r²SCAN-D4": 9.4, "LC-ωPBE-D3(BJ)": 3.8, "ωB97M-V in C-PCM": 9.0}, "log10_of_the_dilute_rate_constant_from_the_separate_reactants_by_ωB97M-V_L_per_mol_s": 9.3}, {"celsius": 80, "barrier_by_ωB97M-V_kJ_per_mol": 31.6, "log10_of_the_rate_per_second_with_1_mol_per_L_of_etchant": {"ωB97M-V": 8.2, "PBE0-D3(BJ)": 6.8, "r²SCAN-D4": 8.2, "LC-ωPBE-D3(BJ)": 3.5, "ωB97M-V in C-PCM": 8.1}}], "net_reaction": {"about": "That bond's reaction with the neutral reagent, between separate molecules in the continuum with no explicit water, each at 1 mol/L but for water, which is pure. Against eight measured equilibria, ωB97M-V's net reactions are 28 kJ/mol (109%) too favourable for the four in which HF replaces a borate's OH, and 6 (47%) off on average for the rest. Against the NBS tables (Wagman et al., J. Phys. Chem. Ref. Data 11, Suppl. 2, 1982), ωB97M-V in SMD hydrates a lone HF 14 kJ/mol (43%) too weakly, and a water 4 kJ/mol (16%) too strongly, which by itself makes the side with HF too high.", "smiles": "F + O[Si]1(F)[SiH]2[SiH2][SiH]3[SiH2][SiH]([SiH2]2)[SiH2][SiH]1[SiH2]3 >> O[Si](F)(F)[SiH]1[SiH2][SiH]2[SiH2][SiH2][SiH2][SiH]([SiH2]2)[SiH2]1", "free_energy_at_25_C_kJ_per_mol": {"ωB97M-V": -111.5, "PBE0-D3(BJ)": -87.8, "r²SCAN-D4": -106.1, "LC-ωPBE-D3(BJ)": -94.8, "CCSD(T)": -103.3, "ωB97M-V in C-PCM": -110.9}, "energy_without_thermal_terms_by_ωB97M-V_kJ_per_mol": -142.2}, "starts_in_the_search": 10056, "series": ["A bond on an edge of a ten-atom cage cut from silicon and capped with H, as on a (100) face, in which what changes is the centre's groups", "Si(OH)F–Si on an edge of a ten-atom cage cut from silicon and capped with H, as on a (100) face with each etchant"], "structures_ang": {"the separate cluster": ["O 1.305 3.374 -0.833", "Si 0.378 2.084 -1.282", "F -0.307 2.451 -2.728", "Si 1.627 0.115 -1.586", "Si 2.592 -0.420 0.487", "Si 0.909 -0.690 2.102", "Si -0.546 -2.404 1.425", "Si -1.532 -1.852 -0.633", "Si 0.149 -1.584 -2.251", "Si -2.754 0.138 -0.391", "Si -1.330 1.868 0.309", "Si -0.308 1.303 2.346", "H 2.168 3.522 -1.252", "H 2.679 0.344 -2.618", "H 3.526 0.664 0.897", "H 3.372 -1.682 0.364", "H 1.534 -1.048 3.409", "H 0.208 -3.681 1.294", "H -1.606 -2.597 2.453", "H -2.453 -2.946 -1.059", "H -0.456 -1.234 -3.565", "H 0.896 -2.862 -2.410", "H -3.392 0.508 -1.685", "H -3.831 -0.058 0.618", "H -2.070 3.157 0.424", "H -1.351 1.124 3.393", "H 0.595 2.406 2.774"], "the reactants' complex": ["O 1.680 -1.039 1.862", "Si 1.632 -0.249 0.435", "F 3.092 0.475 0.204", "Si 1.354 -1.788 -1.319", "Si 1.595 -0.609 -3.336", "Si -0.006 1.103 -3.456", "Si -2.154 0.164 -3.327", "Si -2.403 -0.985 -1.293", "Si -0.805 -2.703 -1.221", "Si -2.122 0.555 0.456", "Si 0.033 1.480 0.368", "Si 0.284 2.607 -1.676", "F 1.517 0.302 3.924", "O -0.973 -0.217 4.481", "O -0.624 -2.482 2.830", "O 2.752 2.541 3.343", "H 1.633 -0.488 2.734", "H 2.384 -2.862 -1.217", "H 2.965 -0.030 -3.420", "H 1.418 -1.537 -4.487", "H 0.145 1.831 -4.750", "H -2.362 -0.774 -4.465", "H -3.178 1.241 -3.426", "H -3.771 -1.576 -1.222", "H -1.007 -3.590 -2.401", "H -0.964 -3.528 0.005", "H -2.362 -0.089 1.775", "H -3.123 1.646 0.292", "H 0.240 2.424 1.504", "H 1.637 3.225 -1.750", "H -0.725 3.698 -1.782", "H -1.521 0.401 3.975", "H -0.033 0.055 4.290", "H -0.855 -1.746 3.440", "H 0.173 -2.143 2.378", "H 2.192 2.984 2.690", "H 2.263 1.705 3.564"], "saddle 1": ["O 0.693 3.305 0.792", "Si 1.044 1.800 0.177", "F 2.613 2.184 -0.266", "Si 0.213 1.136 -1.918", "Si -1.604 -0.329 -1.756", "Si -1.079 -2.105 -0.316", "Si 0.676 -3.289 -1.337", "Si 2.552 -1.893 -1.564", "Si 1.965 -0.068 -2.923", "Si 3.231 -1.200 0.578", "Si 1.491 -0.006 1.613", "Si -0.310 -1.487 1.812", "F -1.188 1.483 0.881", "O -3.649 0.506 1.466", "O -1.165 2.049 3.505", "O -2.604 3.318 -0.465", "H -0.210 3.378 1.136", "H -0.128 2.314 -2.768", "H -1.840 -0.935 -3.101", "H -2.860 0.363 -1.374", "H -2.258 -3.012 -0.182", "H 0.251 -3.778 -2.679", "H 1.035 -4.481 -0.517", "H 3.659 -2.660 -2.211", "H 3.154 0.801 -3.144", "H 1.545 -0.594 -4.254", "H 4.462 -0.368 0.472", "H 3.581 -2.413 1.371", "H 1.944 0.464 2.955", "H 0.176 -2.737 2.469", "H -1.395 -0.948 2.672", "H -3.518 -0.090 2.217", "H -2.743 0.818 1.241", "H -1.191 1.819 2.546", "H -1.300 1.203 3.957", "H -2.103 2.622 0.021", "H -3.138 2.828 -1.107"], "intermediate 1": ["O 3.146 -0.079 0.235", "Si 1.477 -0.405 0.202", "F 1.285 0.792 1.561", "Si 0.426 -2.052 1.526", "Si -1.181 -1.029 2.894", "Si -2.694 0.192 1.573", "Si -3.773 -1.319 0.135", "Si -2.195 -2.351 -1.264", "Si -0.691 -3.539 0.096", "Si -1.153 -0.673 -2.539", "Si -0.036 0.830 -1.125", "Si -1.654 1.829 0.248", "F 1.787 -1.530 -1.090", "O 1.957 3.382 1.204", "O 3.295 3.665 -1.260", "O 4.048 1.071 -2.094", "H 3.754 0.583 -1.287", "H 1.387 -2.816 2.380", "H -0.546 -0.136 3.903", "H -1.970 -2.045 3.652", "H -3.716 0.836 2.453", "H -4.499 -2.350 0.932", "H -4.788 -0.600 -0.688", "H -2.903 -3.302 -2.173", "H -1.478 -4.548 0.864", "H 0.272 -4.296 -0.752", "H -2.216 0.011 -3.332", "H -0.215 -1.291 -3.518", "H 0.624 1.881 -1.958", "H -1.059 2.885 1.115", "H -2.718 2.489 -0.565", "H 1.694 2.448 1.365", "H 1.117 3.864 1.161", "H 3.537 2.764 -1.568", "H 2.820 3.525 -0.411", "H 3.395 0.556 0.924", "H 3.463 0.756 -2.799"], "held point 1": ["O 1.376 -2.467 -1.390", "Si 0.587 -2.795 -0.013", "F 0.441 -4.419 -0.046", "Si -1.528 -1.924 0.428", "Si -1.673 -1.152 2.648", "Si -1.811 1.174 2.929", "Si -3.310 2.025 1.339", "Si -2.390 1.760 -0.801", "Si -2.331 -0.533 -1.291", "Si -0.157 2.474 -0.857", "Si 0.995 0.959 0.528", "Si 0.356 1.987 2.549", "F 1.624 -2.636 1.223", "O 1.404 -0.438 -3.026", "O 4.168 -2.051 -1.180", "O 3.690 0.579 -1.907", "H 1.270 -1.640 -1.958", "H -2.395 -3.148 0.375", "H -2.882 -1.808 3.230", "H -0.501 -1.686 3.400", "H -2.352 1.431 4.300", "H -4.634 1.344 1.435", "H -3.551 3.474 1.605", "H -3.284 2.412 -1.807", "H -1.511 -0.776 -2.512", "H -3.706 -1.028 -1.599", "H 0.245 2.336 -2.296", "H -0.120 3.951 -0.600", "H 2.391 1.576 0.393", "H 0.336 3.481 2.691", "H 1.165 1.511 3.718", "H 2.206 0.038 -2.691", "H 0.685 0.212 -2.984", "H 4.643 -2.559 -1.855", "H 3.231 -2.333 -1.262", "H 3.353 0.994 -1.091", "H 3.969 -0.326 -1.625"], "intermediate 2": ["O -1.703 2.218 0.438", "Si -0.233 2.757 0.836", "F -0.055 2.671 2.444", "Si 1.616 1.964 -0.346", "Si 0.920 0.803 -2.268", "Si 0.738 -1.515 -1.980", "Si 2.869 -2.202 -1.280", "Si 3.209 -1.491 0.928", "Si 3.168 0.857 1.038", "Si 1.444 -2.274 2.258", "Si -0.560 -1.116 1.794", "Si -0.883 -2.030 -0.361", "F -0.277 4.365 0.590", "O -3.273 0.793 1.926", "O -4.690 -0.112 -0.248", "O -3.179 1.575 -1.819", "H -2.554 1.855 -1.113", "H 2.277 3.219 -0.822", "H 1.946 1.085 -3.315", "H -0.356 1.405 -2.748", "H 0.462 -2.089 -3.336", "H 3.917 -1.658 -2.193", "H 2.980 -3.689 -1.334", "H 4.577 -1.912 1.370", "H 2.920 1.290 2.443", "H 4.508 1.396 0.658", "H 1.332 -3.755 2.065", "H 1.892 -2.114 3.680", "H 0.149 0.142 1.303", "H -2.186 -1.608 -0.970", "H -0.969 -3.526 -0.317", "H -3.842 0.402 1.214", "H -2.303 1.688 1.068", "H -4.397 -1.020 -0.425", "H -2.661 0.062 2.186", "H -2.626 1.123 -2.474", "H -4.179 0.441 -0.890"], "saddle 2": ["O 0.832 0.646 2.144", "Si 1.834 -0.605 2.184", "F 1.422 -1.613 3.391", "Si 2.094 -1.800 0.200", "Si 2.245 -0.285 -1.599", "Si 0.264 0.091 -2.805", "Si -0.729 -1.986 -3.247", "Si -1.444 -2.927 -1.221", "Si 0.474 -3.497 0.003", "Si -2.842 -1.432 -0.070", "Si -1.736 0.576 0.456", "Si -1.279 1.455 -1.675", "F 3.287 -0.068 2.675", "O -0.764 4.272 1.806", "O 1.525 3.042 0.903", "O -0.308 2.469 3.974", "H -0.178 0.553 1.512", "H 3.420 -2.474 0.336", "H 2.796 0.999 -1.078", "H 3.258 -0.845 -2.539", "H 0.683 0.713 -4.098", "H 0.229 -2.899 -3.935", "H -1.895 -1.799 -4.157", "H -2.158 -4.210 -1.500", "H 0.118 -3.963 1.373", "H 1.149 -4.635 -0.685", "H -3.302 -2.145 1.162", "H -4.066 -1.281 -0.918", "H -2.879 1.449 0.927", "H -0.669 2.817 -1.583", "H -2.443 1.603 -2.604", "H -1.521 3.972 1.281", "H 0.025 3.876 1.364", "H 1.352 2.165 1.317", "H 1.617 2.856 -0.043", "H 0.140 1.775 3.449", "H -0.552 3.136 3.297"], "the products' complex": ["O 0.733 2.646 0.014", "Si -0.576 1.749 -0.557", "F 0.310 0.242 -0.237", "Si -2.192 0.875 0.893", "Si -1.200 0.474 2.979", "Si 0.448 -1.198 2.939", "Si -0.497 -3.189 2.144", "Si -1.298 -2.840 -0.030", "Si -2.944 -1.166 0.015", "Si 0.514 -2.417 -1.467", "Si 2.506 -1.728 -0.426", "Si 2.356 -0.675 1.669", "F -1.426 3.195 -0.874", "O 0.156 3.387 -3.928", "O -0.598 1.384 -2.207", "O 1.629 4.578 -1.827", "H 1.355 3.947 -1.125", "H -3.386 1.747 1.113", "H -0.596 1.733 3.506", "H -2.228 0.049 3.975", "H 0.895 -1.419 4.348", "H -1.609 -3.621 3.038", "H 0.525 -4.275 2.143", "H -1.954 -4.099 -0.498", "H -4.082 -1.698 0.822", "H -3.464 -0.963 -1.368", "H 0.133 -1.452 -2.535", "H 0.805 -3.700 -2.176", "H 3.225 -0.813 -1.359", "H 3.539 -1.111 2.472", "H 2.502 0.799 1.513", "H 1.471 2.099 0.322", "H 0.711 2.987 -4.613", "H -0.134 2.631 -3.361", "H -0.176 0.538 -2.424", "H 3.377 -2.932 -0.270", "H 1.169 4.236 -2.625"]}, "run_times": ["search by a learned potential (OrbMol-v2) plus a model of solvation (37 atoms): 1,208 s on 32 vCPUs (AMD EPYC).", "convergence of saddles, with the descents to their ends, by B3LYP-D4 in C-PCM water, in PySCF, 3 runs (37 atoms): 1,677 to 2,666 s each on 32 vCPUs (AMD EPYC, Intel Xeon).", "relaxation of the lowest candidates by B3LYP-D4 in C-PCM water, in PySCF, 4 runs (37 atoms): 1,098 to 1,265 s each on 32 vCPUs (AMD EPYC).", "vibrations by B3LYP-D4 in C-PCM water, in PySCF, 16 runs (27 to 37 atoms): 934 to 2,143 s each on 32 vCPUs (AMD EPYC, Intel Xeon).", "search by a learned potential (OrbMol-v2) plus a model of solvation, 3 runs (10 to 29 atoms): 46 to 299 s each on 16 vCPUs (Intel Xeon).", "relaxation of the lowest candidates by B3LYP-D4 in C-PCM water, in PySCF, 2 runs (27 to 29 atoms): 264 to 748 s each on 16 vCPUs (AMD EPYC).", "relaxation of the lowest candidates by B3LYP-D4 in C-PCM water, in PySCF, 2 runs (2 to 10 atoms): 12 to 149 s each on 4 vCPUs (AMD EPYC, Intel Xeon).", "vibrations by B3LYP-D4 in C-PCM water, in PySCF, 2 runs (2 to 10 atoms): 7 to 75 s each on 4 vCPUs (AMD EPYC, Intel Xeon).", "search by a learned potential (OrbMol-v2) plus a model of solvation (2 atoms): 11 s on 4 vCPUs (AMD EPYC).", "def2-TZVPD single points in PySCF, in four functionals in SMD water, and in ωB97M-V also in C-PCM and a vacuum, 7 runs (37 atoms): 730 to 1,107 s each on 16 vCPUs (AMD EPYC, Intel Xeon).", "def2-TZVPD single points in PySCF, in four functionals in SMD water, and in ωB97M-V also in C-PCM and a vacuum, 2 runs (27 to 29 atoms): 542 to 900 s each on 8 vCPUs (AMD EPYC).", "def2-TZVPD single points in PySCF, in four functionals in SMD water, and in ωB97M-V also in C-PCM and a vacuum, 2 runs (2 to 10 atoms): 11 to 136 s each on 4 vCPUs (AMD EPYC, Intel Xeon)."]}